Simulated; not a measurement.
{"formula": "NaLiCo2Cl6", "space_group": "C2/c", "property": "orbital make-up of the electronic states", "method": {"name": "r²SCAN+U+rVV10 (U = 2.3 eV on Co), with Löwdin's projections of the states", "program": "our DFT code", "known_error": "In our tests on eleven compounds of Cr to Ni, VASP's U, which acts on other orbitals than our DFT code's, gave the d states 1 to 9 points more of the valence edge, in one made the lowest empty state another band's, and moved the d states' centre up by up to 0.4 eV and the anion's p down by up to 0.6 in the five where those were compared, while another choice of orbitals often changes a share by 10 to 60% of itself."}, "notes": ["Our DFT code projects the states on free atoms' orbitals, made orthogonal by Löwdin's method, and our own script averages over energy, so counts and shares are approximate.", "A shell's centre is the mean energy of the middle 80% of its filled states, over all its element's atoms, and its marks are the means around their 10% and 90% points. Its count includes its share of the bonds, so a formally empty shell has one too.", "Energies are from the valence-band top, and states are counted down to −12 eV, or −17 for Cl 3p. A shell may have gaps between its marks, so its centre is a mean and needn't be a level. Weight in a distant band can pull a mark far out, and the centre too.", "The U lowers the filled states of the shell that it acts on and raises the empty ones, so these figures depend on its size.", "The shares of the highest filled and the lowest empty state are means over any states that are degenerate with them. Those within 0.3 eV can differ, since a flatter band nearby can outweigh that state.", "The rest of the states lies in shells that aren't named, such as most elements' outer s, or in no orbital, as between the atoms. Most metals' empty p shells aren't projected on, so their neighbours' counts and shares take in part of that weight.", "The remaining notes are on the crystal's structure and ground state.", "In our tests on five chlorides and bromides, the gap in r²SCAN with a U was up to 1.5 eV too narrow.", "r²SCAN+U+rVV10 can choose the wrong magnetic order, or give one to a crystal that really has none."], "caution": "The crystal's structure or ground state is in some doubt; see the notes after the results.", "values": {"filled_shells": {"Co 3d": {"electrons_per_atom": 7.2, "centre_eV": -2.98, "lower_mark_eV": -4.8, "upper_mark_eV": -0.5}, "Cl 3p": {"electrons_per_atom": 5.7, "centre_eV": -1.91, "lower_mark_eV": -3.9, "upper_mark_eV": -0.5}}, "shares_within_0.3_eV_of_the_valence_band_top_percent": {"Cl 3p": 66, "Co 3d": 33, "the rest": 1}, "shares_within_0.3_eV_of_the_conduction_band_bottom_percent": {"Co 3d": 85, "Cl 3p": 9, "the rest": 5}, "shares_of_the_highest_filled_state_percent": {"Cl 3p": 76, "Co 3d": 24}, "shares_of_the_lowest_empty_state_percent": {"Co 3d": 84, "Cl 3p": 9, "the rest": 7}}, "structure": {"cell": {"a": 12.255, "b": 11.476, "c": 6.512, "beta": 100.47}, "sites": [["Na", "4e", 0, 0.093, 0.25], ["Li", "4e", 0, 0.7391, 0.25], ["Co", "8f", 0.1907, 0.4129, 0.2896], ["Cl", "8f", 0.1215, 0.0938, 0.642], ["Cl", "8f", 0.1199, 0.259, 0.0991], ["Cl", "8f", 0.1306, 0.4191, 0.6084]], "relaxed_in": "r²SCAN+U+rVV10 (U = 2.3 eV on Co)", "starting_structure": "a calculated one from the Alexandria database"}, "ground_state": {"method": "r²SCAN+U+rVV10", "program": "our DFT code", "energy_above_hull_meV_per_atom": 51, "magnetic_order": "antiferromagnetic"}, "notes_on_the_results": {"notes": ["The remaining notes are on the crystal's structure and ground state.", "The crystal's relaxation moved far from the starting structure.", "The electrons with a U may settle in several states, and this is the lowest that a search found in this cell."]}, "run_times": {"this_property": ["Our DFT code, r²SCAN+U+rVV10 single point with density of states (20 atoms, 36 k-points, 441-point k-mesh for the density of states, spin-polarised): 3.5 min on 16 vCPUs (Intel Xeon)."]}}